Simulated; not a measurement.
{"material": "amorphous SiO₂/largely crystalline HfO₂ with an oxide layer of 75% Ga and 25% Sc", "family": "dipole layers between amorphous silica and largely crystalline hafnia", "design": {"dopant": "Sc", "codopant": "Ga", "share": 75}, "added_cations_1e14_per_cm2": {"Ga": 5.44, "Sc": 1.81}, "method": "Learned potentials made this structure. NEP89 quenched the two films, and PET-MAD relaxed them, and then, with every mass set to 25 u, melted the middle of the stack at 5000 K, held it at 3200 K for 4.5 ps, cooled it to 1400 K in 9 ps and then to 100 K, and relaxed it. r²SCAN at 500 eV (PAW, Γ point, dipole correction) then relaxed it for up to 12 steps, towards 0.12 eV/Å. Atoms tagged 0 stayed where the potentials put them, and those tagged 2 moved as one body. The undoped stacks' and crystalline oxides' values were calculated beforehand in the DFT code, with the same PAW files. A threshold shift is the vacuum step of a blank, which is the same stack with a layer of HfO₂, less this stack's.", "check_against_measurements": "This method missed its check: for six elements, differences between mean shifts were 0.32 V off, where 0.25 was allowed and predicting no change gives 0.44. That supports a large change's direction, and not its size. The other quantities are unchecked. No measured shift was compared for Ga. Measured with Sc alone, in other stacks: −0.05 V for a whole film of its oxide, with fixed charge taken out (Adachi et al., ECS Transactions 11(4), 157, 2007).", "limits": "There is no silicon channel, gate metal or fixed charge, and the layer was put at the interface by hand. The potentials have no explicit long-range electrostatics. PET-MAD's energies favour large dipoles more than r²SCAN's do, so it probably exaggerates differences between layers. The slab's free faces can set its gap. The melt's height is fixed by an assumed volume for each oxide, which the added thickness mostly repeats.", "note": "This is one small glass. Its step scatters from glass to glass by 0.6 to 1.2 V, depending on the layer, so only the mean of many is a prediction. A state's shares are as the DFT code divides it among the atoms, and another division would give other shares.", "zero_of_the_shifts": "The blank only adds HfO₂ to HfO₂, which should shift nothing, yet its vacuum step lies 0.26 ± 0.05 V from that of the stack with no layer, for an unknown cause. So the zero of these shifts is unsure by about that much, and those from the blank were mostly more negative than the measured ones.", "threshold_shift_of_all_cells_V": {"mean": 0.043, "standard_error": 0.068, "cells": 127, "mean_from_the_stack_with_no_layer": 0.308}, "r2SCAN": {"vacuum_step_hafnia_less_silica_eV": -0.929, "slab_gap_eV": 3.954, "highest_filled_state_shares": {"Si": 0.0, "O": 0.95, "Hf": 0.04, "Ga": 0.0, "Sc": 0.0}, "lowest_empty_state_shares": {"Si": 0.02, "O": 0.48, "Hf": 0.07, "Ga": 0.28, "Sc": 0.15}, "threshold_shift_V": -0.615, "largest_force_left_eV_per_angstrom": 0.103, "dopants": {"Ga": {"effective_coordination_number": 3.97, "oxygen_bond_angstrom": 1.864, "share_of_its_oxygens_on_Si": 0.2, "share_of_its_oxygens_on_Hf": 0.75}, "Sc": {"effective_coordination_number": 4.82, "oxygen_bond_angstrom": 2.094, "share_of_its_oxygens_on_Si": 0.3, "share_of_its_oxygens_on_Hf": 0.8}}, "Si_O_Si_bridges": 45, "oxygens_on_one_Si": 6, "O_O_bonds": 0}, "structure_from_the_learned_potentials": {"cell_angstrom": [10.5, 10.5, 28.0], "elements": "Si O Si Si Si O O O O Si O O Si O O O O O Si O O Si O O Si Si O Si O Si O O O O Si O O Si O Si O O O Si Si O Si Si Si O Si O O O Si O O O O O O O O Si O O O O O Si O O Hf O Hf O O O O O O Hf O O O Hf Hf O Hf O O Hf Hf Hf O O Hf O Hf O O Hf Hf Hf O Hf O O O Hf O O Hf Hf Hf O O O O O O Hf O O Hf O O O O O O O O O O Hf O O Hf Hf O O O O O O Ga Ga O Sc O O O O O O Ga Ga Ga O Ga O O Sc", "tags": "00001001110001000001110011011001110110111000011011000011100110111100100022121212221221212222211121112112212222112212212112211122222111111211111111111111111111111111", "positions_angstrom": [[8.664, 9.329, 6.013], [10.185, 8.838, 5.952], [7.684, 6.596, 5.866], [7.259, 2.282, 8.292], [6.702, 9.051, 10.868], [2.057, 10.131, 5.934], [5.978, 1.662, 7.498], [2.408, 5.614, 10.783], [4.087, 7.235, 11.953], [2.707, 2.325, 8.937], [9.453, 3.037, 5.019], [3.985, 9.291, 7.409], [4.941, 5.082, 6.039], [9.76, 10.185, 9.148], [10.035, 4.465, 7.268], [1.264, 8.725, 7.998], [8.048, 9.364, 7.533], [1.68, 3.224, 8.065], [7.469, 8.053, 8.332], [2.932, 8.717, 13.93], [3.506, 7.475, 9.378], [1.465, 9.25, 13.462], [6.226, 5.941, 5.523], [8.746, 0.332, 5.402], [5.166, 4.358, 8.987], [3.763, 6.428, 10.6], [8.416, 2.32, 7.176], [8.922, 0.546, 10.259], [4.05, 3.196, 9.209], [5.539, 1.998, 5.952], [4.389, 0.881, 5.682], [10.36, 5.858, 11.796], [10.278, 7.908, 10.215], [8.0, 1.651, 9.554], [3.386, 0.126, 6.723], [2.102, 1.875, 10.41], [0.393, 4.569, 9.73], [2.026, 5.938, 5.886], [7.779, 10.267, 11.117], [3.799, 7.405, 13.542], [6.644, 3.689, 8.889], [6.88, 1.986, 5.03], [7.811, 8.13, 5.265], [4.512, 8.522, 8.71], [0.859, 4.606, 8.182], [10.143, 1.108, 11.192], [1.243, 0.71, 11.189], [1.22, 8.806, 6.376], [1.013, 4.908, 11.187], [4.997, 5.42, 10.226], [9.922, 4.499, 5.639], [8.8, 5.603, 5.244], [1.813, 5.718, 7.487], [5.887, 7.891, 8.192], [10.168, 7.444, 11.792], [1.316, 3.994, 12.494], [5.242, 7.503, 14.315], [4.932, 5.23, 7.643], [3.539, 5.602, 5.421], [1.555, 9.889, 10.285], [1.587, 0.219, 12.724], [0.9, 5.006, 5.123], [5.287, 9.36, 10.036], [0.475, 9.119, 9.367], [7.637, 8.053, 9.935], [6.507, 8.401, 12.338], [4.967, 3.49, 5.728], [1.839, 7.519, 5.633], [1.016, 8.115, 12.391], [8.409, 1.913, 5.605], [7.998, 6.759, 7.48], [3.024, 1.074, 7.967], [6.332, 5.351, 21.455], [7.444, 3.601, 21.165], [4.785, 0.102, 18.771], [10.165, 0.098, 20.967], [0.962, 3.537, 17.565], [7.774, 1.852, 22.979], [8.759, 3.675, 16.841], [4.965, 1.848, 22.931], [10.164, 3.594, 20.963], [3.668, 0.098, 22.554], [3.07, 6.026, 14.019], [2.195, 0.097, 21.162], [7.445, 0.103, 21.165], [9.415, 7.752, 14.992], [1.08, 1.848, 21.444], [8.851, 5.482, 18.765], [1.082, 8.848, 21.447], [2.523, 8.849, 22.976], [2.523, 1.851, 22.97], [8.92, 3.598, 22.552], [1.082, 5.347, 21.445], [9.934, 3.7, 18.824], [8.841, 2.013, 18.965], [6.077, 5.338, 19.282], [6.333, 8.852, 21.453], [2.111, 4.348, 15.508], [10.073, 7.179, 18.818], [8.793, 8.872, 19.139], [4.916, 0.101, 20.971], [4.838, 7.014, 18.736], [2.168, 5.261, 17.697], [8.919, 0.1, 22.554], [7.776, 5.349, 22.981], [2.22, 1.864, 17.784], [10.217, 1.849, 22.923], [4.966, 5.35, 22.93], [2.194, 7.098, 21.163], [6.329, 1.851, 21.454], [3.648, 8.799, 18.425], [3.777, 0.747, 16.927], [3.668, 7.097, 22.555], [3.666, 3.598, 22.554], [10.007, 0.146, 18.843], [10.162, 7.097, 20.963], [4.966, 8.848, 22.926], [3.549, 1.796, 19.245], [2.523, 5.348, 22.976], [6.403, 7.186, 17.445], [6.104, 1.847, 19.177], [8.922, 7.098, 22.555], [7.776, 8.854, 22.98], [0.824, 1.783, 19.343], [4.814, 3.624, 18.879], [3.982, 6.1, 16.878], [4.915, 7.099, 20.97], [10.218, 5.346, 22.92], [4.915, 3.598, 20.971], [2.195, 3.6, 21.158], [10.218, 8.844, 22.923], [6.897, 1.766, 15.502], [0.809, 8.872, 19.347], [6.036, 8.9, 19.284], [7.652, 8.789, 15.195], [7.509, 8.937, 17.553], [0.799, 5.396, 19.308], [7.444, 7.102, 21.17], [7.43, 1.858, 17.459], [4.076, 4.625, 15.452], [1.168, 0.046, 17.463], [10.369, 5.762, 14.769], [9.211, 7.694, 17.007], [0.39, 9.078, 14.67], [8.978, 7.598, 12.911], [6.185, 0.055, 17.284], [5.018, 1.042, 15.56], [6.484, 3.173, 14.391], [8.71, 0.182, 17.283], [6.862, 6.343, 13.653], [5.655, 4.894, 14.107], [6.151, 3.702, 17.289], [3.497, 3.532, 17.322], [1.305, 7.154, 17.459], [3.52, 5.357, 19.2], [7.88, 6.051, 15.346], [9.01, 4.509, 15.162], [1.932, 8.878, 17.826], [1.4, 5.053, 13.992], [4.646, 2.741, 14.818], [6.252, 9.16, 14.043], [5.162, 0.015, 14.116], [8.083, 3.814, 13.758], [7.316, 5.373, 17.481]]}, "structure_after_r2SCAN": {"cell_angstrom": [10.5, 10.5, 28.0], "elements": "Si O Si Si Si O O O O Si O O Si O O O O O Si O O Si O O Si Si O Si O Si O O O O Si O O Si O Si O O O Si Si O Si Si Si O Si O O O Si O O O O O O O O Si O O O O O Si O O Hf O Hf O O O O O O Hf O O O Hf Hf O Hf O O Hf Hf Hf O O Hf O Hf O O Hf Hf Hf O Hf O O O Hf O O Hf Hf Hf O O O O O O Hf O O Hf O O O O O O O O O O Hf O O Hf Hf O O O O O O Ga Ga O Sc O O O O O O Ga Ga Ga O Ga O O Sc", "tags": "00001001110001000001110011011001110110111000011011000011100110111100100022121212221221212222211121112112212222112212212112211122222111111211111111111111111111111111", "positions_angstrom": [[8.664, 9.329, 6.013], [10.185, 8.838, 5.952], [7.684, 6.596, 5.866], [7.259, 2.282, 8.292], [6.736, 9.114, 10.806], [2.057, 10.131, 5.934], [5.978, 1.662, 7.498], [2.496, 5.62, 10.797], [4.204, 7.382, 11.83], [2.744, 2.356, 8.908], [9.453, 3.037, 5.019], [3.985, 9.291, 7.409], [4.941, 5.082, 6.039], [9.794, 10.29, 9.076], [10.035, 4.465, 7.268], [1.264, 8.725, 7.998], [8.048, 9.364, 7.533], [1.68, 3.224, 8.065], [7.469, 8.053, 8.332], [3.068, 8.951, 13.771], [3.506, 7.464, 9.336], [1.572, 9.441, 13.383], [6.226, 5.941, 5.523], [8.746, 0.332, 5.402], [5.198, 4.376, 8.981], [3.825, 6.456, 10.577], [8.416, 2.32, 7.176], [8.964, 0.611, 10.217], [4.089, 3.21, 9.176], [5.539, 1.998, 5.952], [4.389, 0.881, 5.682], [10.495, 6.014, 11.771], [10.306, 8.014, 10.159], [7.996, 1.703, 9.565], [3.386, 0.126, 6.723], [2.146, 1.984, 10.388], [0.422, 4.63, 9.732], [2.026, 5.938, 5.886], [7.84, 10.295, 11.051], [3.92, 7.624, 13.416], [6.667, 3.706, 8.865], [6.88, 1.986, 5.03], [7.811, 8.13, 5.265], [4.512, 8.522, 8.71], [0.859, 4.606, 8.182], [10.171, 1.196, 11.142], [1.277, 0.832, 11.138], [1.22, 8.806, 6.376], [1.067, 4.974, 11.174], [5.057, 5.444, 10.213], [9.922, 4.499, 5.639], [8.8, 5.603, 5.244], [1.813, 5.718, 7.487], [5.887, 7.891, 8.192], [10.26, 7.587, 11.732], [1.315, 4.069, 12.488], [5.335, 7.723, 14.224], [4.932, 5.23, 7.643], [3.539, 5.602, 5.421], [1.577, 10.012, 10.228], [1.652, 0.407, 12.659], [0.9, 5.006, 5.123], [5.311, 9.402, 9.992], [0.5, 9.222, 9.328], [7.648, 8.053, 9.926], [6.57, 8.502, 12.281], [4.967, 3.49, 5.728], [1.839, 7.519, 5.633], [1.077, 8.307, 12.327], [8.409, 1.913, 5.605], [7.998, 6.759, 7.48], [3.024, 1.074, 7.967], [6.524, 5.851, 21.174], [7.635, 4.101, 20.883], [4.943, 0.59, 18.494], [10.357, 0.599, 20.686], [1.118, 4.021, 17.342], [7.966, 2.352, 22.697], [8.9, 4.069, 16.575], [5.157, 2.349, 22.649], [10.356, 4.094, 20.682], [3.859, 0.598, 22.272], [3.135, 6.278, 13.851], [2.387, 0.598, 20.88], [7.637, 0.603, 20.884], [9.492, 8.042, 14.841], [1.272, 2.348, 21.163], [9.026, 5.922, 18.517], [1.274, 9.348, 21.165], [2.715, 9.35, 22.695], [2.714, 2.351, 22.689], [9.111, 4.099, 22.27], [1.274, 5.847, 21.164], [10.096, 4.161, 18.58], [9.005, 2.475, 18.694], [6.255, 5.82, 18.999], [6.524, 9.353, 21.172], [2.307, 4.593, 15.339], [10.258, 7.636, 18.571], [8.996, 9.36, 18.866], [5.108, 0.601, 20.69], [4.973, 7.486, 18.452], [2.331, 5.729, 17.444], [9.111, 0.601, 22.272], [7.968, 5.85, 22.7], [2.394, 2.342, 17.516], [10.409, 2.35, 22.642], [5.158, 5.85, 22.648], [2.386, 7.598, 20.882], [6.521, 2.352, 21.173], [3.814, 9.269, 18.147], [3.921, 1.19, 16.677], [3.86, 7.598, 22.274], [3.857, 4.098, 22.273], [10.179, 0.628, 18.564], [10.354, 7.598, 20.682], [5.158, 9.348, 22.645], [3.715, 2.256, 18.989], [2.714, 5.848, 22.694], [6.533, 7.673, 17.184], [6.288, 2.346, 18.858], [9.114, 7.599, 22.273], [7.968, 9.355, 22.699], [0.999, 2.256, 19.068], [5.017, 4.107, 18.609], [4.127, 6.531, 16.613], [5.106, 7.599, 20.689], [10.409, 5.847, 22.639], [5.106, 4.099, 20.69], [2.386, 4.1, 20.877], [10.41, 9.344, 22.641], [7.113, 2.19, 15.174], [1.004, 9.35, 19.067], [6.226, 9.421, 19.004], [7.802, 9.183, 15.026], [7.657, 9.412, 17.324], [0.977, 5.894, 19.047], [7.636, 7.602, 20.889], [7.626, 2.34, 17.147], [4.259, 4.963, 15.258], [1.321, 0.522, 17.183], [10.507, 6.064, 14.652], [9.269, 8.014, 16.819], [0.529, 9.32, 14.606], [9.029, 7.77, 12.776], [6.323, 0.529, 16.967], [5.225, 1.388, 15.33], [6.579, 3.544, 14.064], [8.858, 0.648, 17.014], [6.999, 6.586, 13.35], [5.698, 5.201, 13.74], [6.274, 4.227, 16.936], [3.676, 3.983, 17.12], [1.463, 7.626, 17.178], [3.684, 5.844, 18.946], [7.964, 6.414, 15.113], [9.09, 4.864, 14.896], [2.098, 9.36, 17.53], [1.5, 5.262, 13.882], [4.79, 3.062, 14.59], [6.314, 9.368, 13.966], [5.305, 0.285, 13.932], [8.135, 4.334, 13.435], [7.484, 5.887, 17.222]]}, "run_times": ["melt and quench of 2 cells with the learned potential PET-MAD, 64 runs (164 atoms): 2,055 to 5,384 s each on 4 vCPUs (AMD EPYC, Intel Xeon).", "r²SCAN relaxation, 128 runs (164 atoms): 103 to 858 s each on 16 vCPUs (AMD EPYC, Intel Xeon).", "HSE06 single point, 4 runs (164 atoms): 388 to 704 s each on 16 vCPUs (AMD EPYC, Intel Xeon)."]}